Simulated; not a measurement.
{"material": "ZnO with Mg on 50% of the cation sites, as a (0001) film at +3% biaxial strain", "series": ["ZnO with n Mg on cation sites, in a cell of 48 formula units, as a film at +3% strain: the number n changes", "ZnO with 24 Mg on cation sites, in a cell of 48 formula units, as a film: the strain changes"], "method": "Plane-wave PAW DFT in our DFT code, with static nuclei, in a neutral periodic cell of 48 formula units, Zn24Mg24O48. Structures were searched with the learned potential PET-MAD, which also proposed the steps, and relaxed on r²SCAN+rVV10's forces at the k-point (¼, ¼, ¼). Values in r²SCAN, PBEsol and LDA are each relaxed again in that functional, on its own lattice, and HSE06's are single points on the r²SCAN+rVV10 structures. Energies, gaps and charges are taken on four k-points that include Γ, after a search for lower electronic states, which also tries spin in the main method, and in the others if the gap is narrow. A gap is between the last filled and the first empty level there, a defect's included. The smooth cutoff is centred at 570 eV, or 510 eV in HSE06. The film is a bulk cell with no surfaces, whose plane is held at this strain from the same composition's stress-free wurtzite phase (positive is tensile). Its height is free. The cations are in one fixed quasi-random arrangement. Coordinations are Hoppe's effective ones, with their weighted bond lengths. The dopants' and vacancies' sites aren't searched again in the reversed state, so it can differ in energy. Uniform reversal is a climbing elastic band on which the columns of atoms along c are held in step. The atoms are otherwise free. A barrier is its top over the starting state. That top wasn't tested for a second unstable direction, so a lower way may lie beside it. The polarisation is half the charge that a reversal moves along c, by Berry phases. Those phases, and the images' and the reversed state's energies, are at (¼, ¼, ¼). The steepest slope is the field along c at which the band's own path would run downhill throughout. Nothing is relaxed in a field, so it only estimates the intrinsic coercive field. Real films switch by nuclei and moving walls, at lower fields. The free path holds no atoms, and its barrier depends on the cell's size. It was searched with PET-MAD, on which its way between the saddles rests. The other methods have only the saddle that is highest in the main one.", "known_errors": ["The checks against measurements give mean differences, for r²SCAN+rVV10 unless another method is named. Our marks were set beforehand. A value's is in brackets, and changes between compositions or stresses have to be within 50% of their size, with 80% going the right way.", "The polarisation, against the remanent one of AlScN, AlBN, AlYN, AlGdN, GaScN and ZnMgO films: 7% off on 15 values (mark 10%); the changes are 37% off; 6 of 6 go the right way. This met our marks.", "The steepest slope of a uniform reversal's energy against its polarisation, in stress-free cells, against alloy films' coercive fields: 4.0 times as large on 9 values (mark 50%). This missed our marks. In clamped AlScN it's 6 times. Films switch by nuclei and moving walls.", "That slope's relative changes, against those of coercive fields: the changes are 39% off; 12 of 14 go the right way. This met our marks.", "Barriers have no measured values. Other dopants weren't checked, nor the effects of vacancies.", "VASP's r²SCAN+rVV10 differs by 1% on 6 barriers (of 228 meV per formula unit on average).", "In undoped crystals, on 24 barriers (of 409 meV per formula unit on average), the differences from the RPA are 3% for r²SCAN+rVV10, 4% for r²SCAN, 8% for PBEsol, 4% for LDA and 2% for HSE06.", "The free path is searched twice, the second time harder, and the lower sound one is kept. ", "Our DFT code warns that the Berry phases' mesh is coarse, but 2×2×4 k-points changed 7 polarisations by 0.2% at most.", "Another quasi-random arrangement of the dopants changed 12 uniform barriers by 4% on average, and 19 meV per formula unit at most."], "starting_state": {"r²SCAN+rVV10": {"a_A": 3.345, "c_A": 4.89, "c_over_a": 1.462, "mean_u": 0.4091, "least_and_most_buckling_of_a_column_A": [0.44, 0.45], "volume_per_cation_site_A3": 23.69, "by_element": {"Zn": {"coordination": 4.0, "bond_A": 1.99, "bader_charge_e": 1.27}, "Mg": {"coordination": 4.0, "bond_A": 1.983, "bader_charge_e": 1.74}, "O": {"coordination": 4.0, "bond_A": 1.987, "bader_charge_e": -1.51}}, "mean_stress_in_the_plane_GPa": 4.3}, "gap_eV": {"r²SCAN+rVV10": 2.42, "HSE06": 3.62}}, "uniform_reversal": {"by the layered hexagonal structure": {"motion": "Each buckled layer flattens, and buckles the other way.", "barrier_meV_per_formula_unit": {"r²SCAN+rVV10": 23.6, "r²SCAN": 32.7, "PBEsol": 33.6, "LDA": 28.5, "HSE06": 56.5}, "polarisation_uC_per_cm2": {"r²SCAN+rVV10": 62.7, "r²SCAN": 64.6, "PBEsol": 64.3, "LDA": 64.6}, "steepest_slope_as_a_field_there_and_back_MV_per_cm": {"r²SCAN+rVV10": [4.4, 4.4], "r²SCAN": [5.7, 5.8], "PBEsol": [5.7, 5.7], "LDA": [5.0, 5.1]}, "reversed_state's_energy_meV_per_formula_unit": {"r²SCAN+rVV10": 0.1, "r²SCAN": 0.0, "PBEsol": 0.1, "LDA": 0.1}, "r²SCAN+rVV10": {"anions'_mean_travel_against_the_cations_A": 0.889, "effective_charge_of_an_anion_over_that_travel_e": -2.09, "images": {"charge_switched_uC_per_cm2": [0.0, 5.9, 13.0, 21.2, 31.7, 44.3, 62.5, 80.8, 93.6, 104.3, 112.5, 119.5, 125.4], "energy_meV_per_formula_unit": [0.0, 1.9, 6.2, 11.4, 17.2, 21.8, 23.7, 22.0, 17.4, 11.6, 6.3, 2.0, 0.1], "largest_force_left_eV_per_A": 0.03}}, "top": {"r²SCAN+rVV10": {"a_A": 3.345, "c_A": 4.427, "c_over_a": 1.324, "mean_u": 0.4997, "least_and_most_buckling_of_a_column_A": [0.0, 0.0], "volume_per_cation_site_A3": 21.44, "by_element": {"Zn": {"coordination": 4.1, "bond_A": 1.977, "bader_charge_e": 1.29}, "Mg": {"coordination": 4.4, "bond_A": 1.984, "bader_charge_e": 1.74}, "O": {"coordination": 4.3, "bond_A": 1.981, "bader_charge_e": -1.52}}, "mean_stress_in_the_plane_GPa": -9.9}, "gap_eV": {"r²SCAN+rVV10": 2.49, "HSE06": 3.76}}}}, "lowest_free_path_found": {"search": "PET-MAD relaxed 10 paths, towards 1 reversed state. The one that was kept, by its r²SCAN+rVV10 top, began as the route by the layered hexagonal structure, taken as a moving front. It has 1 high summit in PET-MAD, of which r²SCAN+rVV10 refined 1.", "barrier_meV_per_formula_unit": {"r²SCAN+rVV10": 23.5, "r²SCAN": 32.5, "PBEsol": 33.3, "LDA": 28.2, "HSE06": 56.2}, "note": "Its columns are in step at its top, as at a saddle of uniform reversal, though a single atom can lead the motion there.", "r²SCAN+rVV10": {"barrier_eV_per_cell": 1.13, "columns_at_the_top": {"under a fifth of the way": 0, "on their way": 24, "over four fifths of the way": 0}}, "top": {"r²SCAN+rVV10": {"a_A": 3.345, "c_A": 4.429, "c_over_a": 1.324, "mean_u": 0.5026, "least_and_most_buckling_of_a_column_A": [-0.04, 0.02], "volume_per_cation_site_A3": 21.45, "by_element": {"Zn": {"coordination": 4.1, "bond_A": 1.977, "bader_charge_e": 1.29}, "Mg": {"coordination": 4.4, "bond_A": 1.984, "bader_charge_e": 1.74}, "O": {"coordination": 4.2, "bond_A": 1.981, "bader_charge_e": -1.52}}, "mean_stress_in_the_plane_GPa": -9.8}, "gap_eV": {"r²SCAN+rVV10": 2.49, "HSE06": 3.76}}}, "changes": {"from": "ZnO with Mg on 50% of the cation sites, as a (0001) film at 0% biaxial strain", "the barrier to uniform reversal by the layered hexagonal structure, in meV per formula unit": {"r²SCAN+rVV10": -147.2, "r²SCAN": -144.6, "PBEsol": -137.2, "LDA": -148.7, "HSE06": -150.2, "methods_agree_on_the_sign": "yes"}, "the barrier on the lowest free path found, in meV per formula unit": {"r²SCAN+rVV10": -34.6, "r²SCAN": -21.5, "PBEsol": -19.3, "LDA": -30.2, "HSE06": 5.6, "methods_agree_on_the_sign": "no", "note": "The two paths differ in kind, as only one has its rows in step at its top."}, "the polarisation that reverses by the layered hexagonal structure, in μC/cm²": {"r²SCAN+rVV10": -17.9, "r²SCAN": -15.9, "PBEsol": -16.3, "LDA": -18.0, "methods_agree_on_the_sign": "yes"}}, "r²SCAN+rVV10_structure_at_the_top_by_the_layered_hexagonal_structure": {"cell_A": [[10.034, 0.0, 0.0], [0.0, 11.586, 0.0], [0.0, 0.0, 8.853]], "fractional_positions": {"Zn": "0.9992 0.9994 0.9773; 0.1675 0.2500 0.9783; 0.0001 0.9993 0.4776; 0.1665 0.2506 0.4766; 0.9993 0.1672 0.7275; 0.1674 0.4161 0.7283; 0.0010 0.6651 0.2249; 0.9998 0.4992 0.4760; 0.0003 0.6654 0.7300; 0.3334 0.1685 0.2265; 0.5002 0.4173 0.2266; 0.5004 0.2511 0.4783; 0.5000 0.9167 0.2259; 0.4993 0.9177 0.7288; 0.8314 0.2494 0.9804; 0.6660 0.9987 0.4773; 0.8325 0.2493 0.4740; 0.6655 0.1665 0.7288; 0.8329 0.4162 0.7280; 0.6662 0.5011 0.9784; 0.8339 0.9158 0.2261; 0.6670 0.5008 0.4762; 0.8342 0.7484 0.4774; 0.6685 0.6671 0.7282", "Mg": "0.9990 0.1660 0.2276; 0.1673 0.4156 0.2266; 0.0001 0.4987 0.9788; 0.1656 0.7496 0.9772; 0.1649 0.9170 0.2279; 0.1656 0.7494 0.4776; 0.1655 0.9178 0.7269; 0.3335 0.0009 0.9769; 0.5007 0.2516 0.9761; 0.3342 0.0016 0.4777; 0.3339 0.1677 0.7281; 0.5020 0.4171 0.7278; 0.3339 0.5004 0.9771; 0.4999 0.7505 0.9777; 0.3333 0.6668 0.2279; 0.3336 0.5002 0.4776; 0.5005 0.7511 0.4771; 0.3323 0.6667 0.7269; 0.6669 0.9994 0.9774; 0.6668 0.1664 0.2259; 0.8319 0.4159 0.2269; 0.8354 0.7490 0.9773; 0.6669 0.6669 0.2266; 0.8337 0.9174 0.7287", "O": "0.9987 0.9989 0.2288; 0.1671 0.2485 0.2289; 0.9999 0.1662 0.4695; 0.1667 0.4180 0.4681; 0.0005 0.0017 0.7258; 0.1650 0.2507 0.7257; 0.9997 0.1669 0.9852; 0.1685 0.4167 0.9864; 0.9995 0.4988 0.2189; 0.1674 0.7504 0.2285; 0.9997 0.6652 0.4791; 0.1683 0.9162 0.4762; 0.0003 0.4975 0.7358; 0.1669 0.7513 0.7260; 0.0016 0.6654 0.9757; 0.1675 0.9164 0.9783; 0.3320 0.0017 0.2283; 0.4991 0.2513 0.2186; 0.3348 0.1679 0.4873; 0.4998 0.4166 0.4878; 0.3316 0.0002 0.7261; 0.5017 0.2504 0.7355; 0.3340 0.1667 0.9671; 0.4997 0.4183 0.9665; 0.3345 0.5006 0.2285; 0.4988 0.7498 0.2281; 0.3335 0.6671 0.4782; 0.4997 0.9173 0.4774; 0.3327 0.5002 0.7259; 0.5007 0.7489 0.7262; 0.3329 0.6670 0.9762; 0.4987 0.9166 0.9770; 0.6681 0.9986 0.2196; 0.8330 0.2498 0.2293; 0.6646 0.1652 0.4671; 0.8340 0.4167 0.4705; 0.6665 0.0011 0.7348; 0.8321 0.2497 0.7246; 0.6658 0.1660 0.9868; 0.8321 0.4162 0.9840; 0.6653 0.4997 0.2295; 0.8349 0.7502 0.2196; 0.6669 0.6683 0.4675; 0.8322 0.9152 0.4881; 0.6689 0.5017 0.7247; 0.8335 0.7496 0.7349; 0.6663 0.6678 0.9869; 0.8335 0.9159 0.9668"}}, "run_times": ["one route's r²SCAN+rVV10 relaxations and elastic bands in our DFT code, with starts and steps from PET-MAD (96 atoms): 1,050 s on 8 vCPUs (Intel Xeon).", "a search for paths with PET-MAD, and its r²SCAN+rVV10 saddles in our DFT code, 2 runs (96 atoms): 1,752 to 4,685 s each on 16 vCPUs (Intel Xeon).", "r²SCAN+rVV10 single points in our DFT code, with a search for lower electronic states and Bader charges (96 atoms): 483 s on 8 vCPUs (Intel Xeon).", "the phases, bands and saddle relaxed again in r²SCAN, in our DFT code, with steps from PET-MAD (96 atoms): 441 s on 8 vCPUs (AMD EPYC).", "r²SCAN single points in our DFT code, with a search for lower electronic states (96 atoms): 84 s on 8 vCPUs (Intel Xeon).", "the phases, bands and saddle relaxed again in PBEsol, in our DFT code, with steps from PET-MAD (96 atoms): 644 s on 8 vCPUs (AMD EPYC).", "PBEsol single points in our DFT code, with a search for lower electronic states (96 atoms): 266 s on 8 vCPUs (Intel Xeon).", "the phases, bands and saddle relaxed again in LDA, in our DFT code, with steps from PET-MAD (96 atoms): 390 s on 8 vCPUs (Intel Xeon).", "LDA single points in our DFT code, with a search for lower electronic states (96 atoms): 91 s on 8 vCPUs (Intel Xeon).", "HSE06 single points in our DFT code, with a search for lower electronic states (96 atoms): 28 s on one H100.", "r²SCAN+rVV10 single points in our DFT code, with a search for lower electronic states and Berry phases (96 atoms): 176 s on 16 vCPUs (Intel Xeon).", "r²SCAN single points in our DFT code, with a search for lower electronic states and Berry phases (96 atoms): 243 s on 8 vCPUs (Intel Xeon).", "PBEsol single points in our DFT code, with a search for lower electronic states and Berry phases (96 atoms): 170 s on 8 vCPUs (Intel Xeon).", "LDA single points in our DFT code, with a search for lower electronic states and Berry phases (96 atoms): 126 s on 8 vCPUs (Intel Xeon)."]}